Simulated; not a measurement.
{"material": "LaScO₃/PbHf₀.₇₅Sn₀.₂₅O₃ on PbHf₀.₇₅Sn₀.₂₅O₃(001)", "family": "junctions of perovskite oxides", "design": {"substrate": "PbHf0.75Sn0.25O3", "face": "001", "first": "LaScO3", "second": "PbHf0.75Sn0.25O3"}, "junction": "LaScO₃/PbHf₀.₇₅Sn₀.₂₅O₃ on PbHf₀.₇₅Sn₀.₂₅O₃(001)", "structure": "perovskite", "substrate": "PbHf₀.₇₅Sn₀.₂₅O₃", "face": "(001)", "method": {"program": "dft", "version": "0.2.0 for most permittivities and relaxations of superlattices", "settings": "PAW at 520 eV. Each layer is relaxed in r²SCAN as a strained bulk crystal. Its band edges are those of a dielectric-dependent hybrid, which is PBE0 with its share of exact exchange set once to the inverse of the layer's electronic permittivity in r²SCAN. r²SCAN adds the shifts from a finer k-mesh and from spin–orbit coupling. The potentials at the atoms of an r²SCAN superlattice line up the two layers, whose middles are held while the interfaces relax, and the barriers are the mean of its two interfaces'."}, "check_against_measurements": {"summary": "The barrier for holes was compared with five measured junctions (Schafranek et al., 2011; Treske et al., 2015; Baniecki et al., 2017; Kim et al., 2019; Hoffmann et al., 2026), which are too few for a verdict. Two of the five are photoemission values that their authors think 0.3 and 0.4 eV too small, and two more junctions were left out since laboratories disagree. Its mean error was 0.58 eV in a value, more than the measured values' mean size of 0.34 eV, and 0.43 eV in a change between two junctions, which beats predicting no change (0.73 eV) only through one of the five. Two barriers calculated as 1.1 eV were measured as 0.16 and 0.30 eV, and one calculated as −0.54 eV as 0.15 eV. HSE06, which hadn't been chosen beforehand, did better on the same five, with 0.37 eV in a value and 0.16 eV in a change. The barrier for electrons did worse than predicting no change, with a mean error of 1.2 eV on six junctions, whose values were derived from valence offsets and gaps, or from tunnelling fits that their authors call underestimates (Kim et al., 2017 and 2019; Cho et al., 2021). Alloys and the gaps are unchecked.", "properties": {"barrier for holes": {"bar": "missed, with too few cases, an error in a change of 0.43 eV, against a bar of 0.35 and 0.73 for predicting no change, and an error in a value of 0.58 eV, against a bar of 0.17", "least_change_taken_as_resolved": "0.75 eV"}}, "failed": {"barrier for electrons": "an error in a change of 0.83 eV, against a bar of 0.13 and 0.27 for predicting no change"}}, "warnings": "An alloy is one small ordered cell, the interfaces are undoped, and the atoms don't vibrate. Whether a layer could be grown, or would relax its strain, separate or take another structure, is untested. Each bulk layer keeps a centre of inversion, so a ferroelectric is calculated unpolarised. The superlattice's free planes can polarise. In five junctions with a titanate, barring their moves in the plane changed the r²SCAN line-up by up to 0.05 eV. Relaxed in the DFT code's r²SCAN, eleven alloys' lattice constants lay from 0.1% below to 0.8% above the interpolated ones, so an alloy's strains can be out by that much. Two B cations in equal amounts are in rock-salt order, whose gap may be far from a random alloy's. The layers share an AO plane at one interface and a BO₂ plane at the other, and the barriers are the mean of the two. Those planes leave no charge even where the cations' valences differ, so any electron gas is left out.", "definitions": "The barrier for electrons is the second layer's conduction edge less the first's, and that for holes is the first's valence edge less the second's. Of the four methods, the last is the result, and the only one that the check against measurements speaks of. The substrate only sets the lattice in the plane. Strain is positive under tension, against a lattice that in an alloy is interpolated linearly between calculated ones.", "barriers_from_the_first_layer_into_the_second_eV": {"r²SCAN": {"electrons": -0.908, "holes": -0.325}, "HSE06": {"electrons": -1.417, "holes": -0.551}, "dielectric-dependent hybrid": {"electrons": -1.485, "holes": -0.72}, "that hybrid with spin–orbit coupling": {"electrons": -1.85, "holes": -0.687}}, "calculated_alignment": "straddling (type I)", "layers": [{"material": "LaScO₃", "is_an_ordered_model_of_an_alloy": false, "strains_along_the_cell_vectors_in_the_plane_percent": [1.17, 1.17], "principal_strains_in_the_plane_percent": [1.17, 1.17], "strain_along_the_growth_percent": -1.03, "mean_bonds_A": {"Sc–O": 2.116}, "mean_B_O_B_angles_degrees": {"in the plane": 149.6, "across the plane": 146.0}, "electronic_permittivity_r2scan": 4.63, "share_of_exact_exchange": 0.216, "orbitals_of_the_edges_r2scan": {"valence": {"O 2p": 0.976, "La 5p": 0.006, "La 5d": 0.01}, "conduction": {"O 2p": 0.02, "Sc 3d": 0.629, "La 5d": 0.095, "La 4f": 0.254}}, "gap_eV": {"r²SCAN": 4.397, "HSE06": 5.727, "dielectric-dependent hybrid": 6.124, "that hybrid with spin–orbit coupling": 6.106}, "structure_before_relaxing_A": {"symbols": ["O", "O", "O", "O", "O", "O", "O", "O", "O", "O", "O", "O", "Sc", "Sc", "Sc", "Sc", "La", "La", "La", "La"], "cell": [[5.8, 0.0, 0.0], [0.0, 5.8, 0.0], [0.0, 0.0, 8.05068]], "positions": [[1.305, 1.595, -0.201284], [4.205, 1.305, 0.201284], [1.595, 4.495, -0.201284], [4.495, 4.205, 0.201284], [0.289975, 0.0, 2.01267], [2.610025, 2.9, 2.01267], [1.305, 1.595, 4.226624], [4.205, 1.305, 3.824056], [1.595, 4.495, 4.226624], [4.495, 4.205, 3.824056], [-0.289975, 0.0, 6.03801], [3.189975, 2.9, 6.03801], [0.0, 0.0, 0.0], [2.9, 2.9, 0.0], [0.0, 0.0, 4.02534], [2.9, 2.9, 4.02534], [2.9, 0.0, 2.01267], [0.0, 2.9, 2.01267], [2.9, 0.0, 6.03801], [0.0, 2.9, 6.03801]]}, "structure_after_relaxing_A": {"symbols": ["O", "O", "O", "O", "O", "O", "O", "O", "O", "O", "O", "O", "Sc", "Sc", "Sc", "Sc", "La", "La", "La", "La"], "cell": [[5.8, 0.0, 0.0], [0.0, 5.8, 0.0], [0.0, 0.0, 8.023372]], "positions": [[1.195875, 1.713449, 7.604106], [4.095875, 1.186551, 0.419265], [1.704125, 4.613449, 7.604106], [4.604125, 4.086551, 0.419265], [0.581834, 0.192017, 2.005843], [2.318166, 3.092017, 2.005843], [1.195875, 1.713449, 4.430951], [4.095875, 1.186551, 3.59242], [1.704125, 4.613449, 4.430951], [4.604125, 4.086551, 3.59242], [5.218166, -0.192017, 6.017529], [3.481834, 2.707983, 6.017529], [0.0, 0.0, -0.0], [2.9, 2.9, -0.0], [0.0, 0.0, 4.011686], [2.9, 2.9, 4.011686], [2.949803, -0.240082, 2.005843], [-0.049803, 2.659918, 2.005843], [2.850197, 0.240082, 6.017529], [0.049803, 3.140082, 6.017529]]}}, {"material": "PbHf₀.₇₅Sn₀.₂₅O₃", "is_an_ordered_model_of_an_alloy": true, "strains_along_the_cell_vectors_in_the_plane_percent": [0.0, 0.0], "principal_strains_in_the_plane_percent": [0.0, 0.0], "strain_along_the_growth_percent": -0.12, "mean_bonds_A": {"Hf–O": 2.085, "Sn–O": 2.071}, "mean_B_O_B_angles_degrees": {"in the plane": 160.1, "across the plane": 159.8}, "electronic_permittivity_r2scan": 5.69, "share_of_exact_exchange": 0.176, "orbitals_of_the_edges_r2scan": {"valence": {"O 2p": 0.753, "Pb 6s": 0.236}, "conduction": {"O 2s": 0.166, "O 2p": 0.078, "Hf 5s": 0.007, "Hf 6s": 0.008, "Hf 5d": 0.06, "Sn 5s": 0.007, "Pb 6p": 0.673}}, "gap_eV": {"r²SCAN": 3.165, "HSE06": 3.758, "dielectric-dependent hybrid": 3.92, "that hybrid with spin–orbit coupling": 3.569}, "structure_before_relaxing_A": {"symbols": ["O", "O", "O", "O", "O", "O", "O", "O", "O", "O", "O", "O", "Hf", "Hf", "Hf", "Sn", "Pb", "Pb", "Pb", "Pb"], "cell": [[5.8, 0.0, 0.0], [0.0, 5.8, 0.0], [0.0, 0.0, 8.202]], "positions": [[1.305, 1.595, -0.205061], [4.205, 1.305, 0.205061], [1.595, 4.495, -0.205061], [4.495, 4.205, 0.205061], [0.289984, 0.0, 2.0505], [2.610016, 2.9, 2.0505], [1.305, 1.595, 4.306061], [4.205, 1.305, 3.895939], [1.595, 4.495, 4.306061], [4.495, 4.205, 3.895939], [-0.289984, 0.0, 6.1515], [3.189984, 2.9, 6.1515], [0.0, 0.0, 0.0], [2.9, 2.9, 0.0], [0.0, 0.0, 4.101], [2.9, 2.9, 4.101], [2.9, 0.0, 2.0505], [0.0, 2.9, 2.0505], [2.9, 0.0, 6.1515], [0.0, 2.9, 6.1515]]}, "structure_after_relaxing_A": {"symbols": ["O", "O", "O", "O", "O", "O", "O", "O", "O", "O", "O", "O", "Hf", "Hf", "Hf", "Sn", "Pb", "Pb", "Pb", "Pb"], "cell": [[5.8, 0.0, 0.0], [0.0, 5.8, 0.0], [0.001091, -0.002702, 8.192356]], "positions": [[1.258376, 1.640162, 7.92592], [4.157235, 1.259152, 0.270881], [1.643856, 4.538146, 7.921475], [4.542715, 4.157135, 0.266436], [0.359691, 0.026483, 2.049755], [2.531978, 2.932247, 2.056875], [1.331842, 1.577575, 4.384221], [4.216417, 1.328864, 3.810569], [1.584674, 4.468434, 4.381787], [4.46925, 4.219722, 3.808135], [5.4414, -0.029185, 6.142601], [3.269113, 2.86505, 6.135481], [-0.0, -0.0, 0.0], [2.9, 2.9, 0.0], [0.000546, -0.001351, 4.096178], [2.900546, 2.898649, 4.096178], [2.936026, -0.05744, 2.061105], [-0.041411, 2.845045, 2.056887], [2.865065, 0.054738, 6.131251], [0.042502, 2.952253, 6.135469]]}}], "superlattice": {"thicknesses_A": {"LaScO₃": 22.1, "PbHf₀.₇₅Sn₀.₂₅O₃": 26.6}, "atoms_held": [1, 3, 6, 8, 11, 14, 17, 20, 23, 26, 29, 31, 34, 36, 39, 42, 45, 48, 51, 53, 56, 59, 63, 66, 70, 73, 76, 79, 82, 85, 89, 92, 95, 98, 102, 105, 108, 111, 115, 118], "structure_before_relaxing_A": {"symbols": ["O", "O", "O", "O", "O", "O", "O", "O", "O", "O", "O", "O", "O", "O", "O", "O", "O", "O", "O", "O", "O", "O", "O", "O", "O", "O", "O", "O", "O", "O", "O", "O", "O", "Sc", "Sc", "Sc", "Sc", "Sc", "Sc", "Sc", "Sc", "Sc", "Sc", "Sc", "La", "La", "La", "La", "La", "La", "La", "La", "La", "La", "La", "O", "O", "O", "O", "O", "O", "O", "O", "O", "O", "O", "O", "O", "O", "O", "O", "O", "O", "O", "O", "O", "O", "O", "O", "O", "O", "O", "O", "O", "O", "O", "O", "O", "O", "O", "O", "O", "O", "O", "Hf", "Hf", "Hf", "Hf", "Hf", "Hf", "Hf", "Hf", "Hf", "Hf", "Sn", "Sn", "Sn", "Pb", "Pb", "Pb", "Pb", "Pb", "Pb", "Pb", "Pb", "Pb", "Pb", "Pb", "Pb", "Pb"], "cell": [[5.8, 0.0, 0.0], [0.0, 5.8, 0.0], [0.003546, -0.008782, 48.68943]], "positions": [[1.199421, 1.704668, 48.270164], [1.195875, 1.713449, 7.604106], [1.195875, 1.713449, 15.627478], [4.095875, 1.186551, 8.442637], [4.095875, 1.186551, 16.466009], [1.707671, 4.604668, 48.270164], [1.704125, 4.613449, 7.604106], [1.704125, 4.613449, 15.627478], [4.604125, 4.086551, 8.442637], [4.604125, 4.086551, 16.466009], [0.581834, 0.192017, 2.005843], [0.581834, 0.192017, 10.029215], [0.581834, 0.192017, 18.052587], [2.318166, 3.092017, 2.005843], [2.318166, 3.092017, 10.029215], [2.318166, 3.092017, 18.052587], [1.195875, 1.713449, 4.430951], [1.195875, 1.713449, 12.454323], [1.195875, 1.713449, 20.477695], [4.095875, 1.186551, 3.59242], [4.095875, 1.186551, 11.615792], [4.095875, 1.186551, 19.639164], [1.704125, 4.613449, 4.430951], [1.704125, 4.613449, 12.454323], [1.704125, 4.613449, 20.477695], [4.604125, 4.086551, 3.59242], [4.604125, 4.086551, 11.615792], [4.604125, 4.086551, 19.639164], [5.218166, 5.607983, 6.017529], [5.218166, 5.607983, 14.040901], [3.481834, 2.707983, 6.017529], [3.481834, 2.707983, 14.040901], [3.481834, 2.707983, 22.064273], [-0.0, -0.0, 0.0], [5.8, -0.0, 8.023372], [5.8, -0.0, 16.046744], [2.9, 2.9, 8.023372], [2.9, 2.9, 16.046744], [5.8, -0.0, 4.011686], [5.8, -0.0, 12.035058], [5.8, -0.0, 20.05843], [2.9, 2.9, 4.011686], [2.9, 2.9, 12.035058], [2.9, 2.9, 20.05843], [2.949803, 5.559918, 2.005843], [2.949803, 5.559918, 10.029215], [2.949803, 5.559918, 18.052587], [5.750197, 2.659918, 2.005843], [5.750197, 2.659918, 10.029215], [5.750197, 2.659918, 18.052587], [2.850197, 0.240082, 6.017529], [2.850197, 0.240082, 14.040901], [0.049803, 3.140082, 6.017529], [0.049803, 3.140082, 14.040901], [0.049803, 3.140082, 22.064273], [1.257558, 1.642189, 23.845926], [1.258649, 1.639487, 32.038282], [1.25974, 1.636785, 40.230638], [4.157508, 1.258477, 24.383243], [4.158599, 1.255775, 32.575599], [4.15969, 1.253073, 40.767955], [4.157235, 1.259152, 0.270881], [1.643038, 4.540173, 23.841481], [1.644129, 4.537471, 32.033837], [1.64522, 4.534769, 40.226193], [4.542988, 4.15646, 24.378798], [4.544079, 4.153758, 32.571154], [4.54517, 4.151056, 40.76351], [4.542715, 4.157135, 0.266436], [0.359964, 0.025808, 26.162117], [0.361055, 0.023106, 34.354473], [0.362146, 0.020404, 42.546829], [2.532251, 2.931572, 26.169237], [2.533342, 2.92887, 34.361593], [2.534433, 2.926168, 42.553949], [1.332115, 1.5769, 28.496583], [1.333206, 1.574198, 36.688939], [1.334297, 1.571496, 44.881295], [4.21669, 1.328189, 27.922931], [4.217781, 1.325487, 36.115287], [4.218872, 1.322785, 44.307643], [1.584947, 4.467759, 28.494149], [1.586038, 4.465057, 36.686505], [1.587129, 4.462355, 44.878861], [4.469523, 4.219047, 27.920497], [4.470614, 4.216345, 36.112853], [4.471705, 4.213643, 44.305209], [5.440582, 5.772842, 22.062607], [5.441673, 5.77014, 30.254963], [5.442764, 5.767438, 38.447319], [5.443855, 5.764736, 46.639675], [3.269386, 2.864375, 30.247843], [3.270477, 2.861673, 38.440199], [3.271568, 2.858971, 46.632555], [5.800273, -0.000675, 24.112362], [5.801364, -0.003377, 32.304718], [5.802455, -0.006079, 40.497074], [2.900273, 2.899325, 24.112362], [2.901364, 2.896623, 32.304718], [2.902455, 2.893921, 40.497074], [2.9, 2.9, -0.0], [5.800819, -0.002026, 28.20854], [5.80191, -0.004728, 36.400896], [5.803001, -0.00743, 44.593252], [2.900819, 2.897974, 28.20854], [2.90191, 2.895272, 36.400896], [2.903001, 2.89257, 44.593252], [2.936299, 5.741885, 26.173467], [2.93739, 5.739183, 34.365823], [2.938481, 5.736481, 42.558179], [5.758862, 2.84437, 26.169249], [5.759953, 2.841668, 34.361605], [5.761044, 2.838966, 42.553961], [2.864247, 0.056765, 22.051257], [2.865338, 0.054063, 30.243613], [2.866429, 0.051361, 38.435969], [2.86752, 0.048659, 46.628325], [0.042775, 2.951578, 30.247831], [0.043866, 2.948876, 38.440187], [0.044957, 2.946174, 46.632543]]}, "structure_after_relaxing_A": {"symbols": ["O", "O", "O", "O", "O", "O", "O", "O", "O", "O", "O", "O", "O", "O", "O", "O", "O", "O", "O", "O", "O", "O", "O", "O", "O", "O", "O", "O", "O", "O", "O", "O", "O", "Sc", "Sc", "Sc", "Sc", "Sc", "Sc", "Sc", "Sc", "Sc", "Sc", "Sc", "La", "La", "La", "La", "La", "La", "La", "La", "La", "La", "La", "O", "O", "O", "O", "O", "O", "O", "O", "O", "O", "O", "O", "O", "O", "O", "O", "O", "O", "O", "O", "O", "O", "O", "O", "O", "O", "O", "O", "O", "O", "O", "O", "O", "O", "O", "O", "O", "O", "O", "Hf", "Hf", "Hf", "Hf", "Hf", "Hf", "Hf", "Hf", "Hf", "Hf", "Sn", "Sn", "Sn", "Pb", "Pb", "Pb", "Pb", "Pb", "Pb", "Pb", "Pb", "Pb", "Pb", "Pb", "Pb", "Pb"], "cell": [[5.8, 0.0, 0.0], [0.0, 5.8, 0.0], [0.003546, -0.008782, 48.68943]], "positions": [[1.19595, 1.745069, 48.511461], [1.195875, 1.713449, 7.604106], [1.191286, 1.714748, 15.622192], [4.095875, 1.186551, 8.442637], [4.0862, 1.177132, 16.456251], [1.768671, 4.645138, 48.503784], [1.704125, 4.613449, 7.604106], [1.703725, 4.613663, 15.62983], [4.604125, 4.086551, 8.442637], [4.600518, 4.087309, 16.467587], [0.544259, 0.176669, 2.028957], [0.581834, 0.192017, 10.029215], [0.572155, 0.190059, 18.041556], [2.364967, 3.063693, 2.011629], [2.318166, 3.092017, 10.029215], [2.334302, 3.078031, 18.042496], [1.192102, 1.723117, 4.421332], [1.195875, 1.713449, 12.454323], [1.101514, 1.78254, 20.387507], [4.093858, 1.189008, 3.615755], [4.095875, 1.186551, 11.615792], [4.089611, 1.196544, 19.624396], [1.716085, 4.621614, 4.418243], [1.704125, 4.613449, 12.454323], [1.654039, 4.57155, 20.380521], [4.609543, 4.080154, 3.62238], [4.604125, 4.086551, 11.615792], [4.590482, 4.085588, 19.68144], [5.219678, 5.606568, 6.02572], [5.218166, 5.607983, 14.040901], [3.480792, 2.706597, 6.025501], [3.481834, 2.707983, 14.040901], [3.40828, 2.868475, 22.100826], [0.017726, -0.054448, 0.000519], [5.8, 0.0, 8.023372], [5.793673, 0.002827, 16.042603], [2.9, 2.9, 8.023372], [2.902084, 2.892931, 16.042882], [5.79118, -0.003368, 4.020802], [5.8, 0.0, 12.035058], [5.798414, 0.010986, 20.036217], [2.913524, 2.904187, 4.032921], [2.9, 2.9, 12.035058], [2.872279, 2.861055, 20.048772], [2.92548, 5.579933, 2.020034], [2.949803, 5.559918, 10.029215], [2.939758, 5.541335, 18.046569], [5.760218, 2.64847, 2.023713], [5.750197, 2.659918, 10.029215], [5.7544, 2.668116, 18.061616], [2.852334, 0.239397, 6.022686], [2.850197, 0.240082, 14.040901], [0.050007, 3.139444, 6.021109], [0.049803, 3.140082, 14.040901], [0.01554, 3.144646, 21.997306], [1.222877, 1.668379, 23.738984], [1.258649, 1.639487, 32.038282], [1.246818, 1.655229, 40.231616], [4.151432, 1.262498, 24.397586], [4.158599, 1.255775, 32.575599], [4.174968, 1.278019, 40.762094], [4.159779, 1.307397, 0.460733], [1.538116, 4.453238, 23.753407], [1.644129, 4.537471, 32.033837], [1.650599, 4.553457, 40.233099], [4.540738, 4.146188, 24.354797], [4.544079, 4.153758, 32.571154], [4.519843, 4.180783, 40.752821], [4.513285, 4.170169, 0.471917], [0.314829, -0.126531, 26.15631], [0.361055, 0.023106, 34.354473], [0.359416, 0.113722, 42.542702], [2.572722, 2.789672, 26.173968], [2.533342, 2.92887, 34.361593], [2.534368, 2.978541, 42.540399], [1.387719, 1.522658, 28.498533], [1.333206, 1.574198, 36.688939], [1.348067, 1.575519, 44.837216], [4.224379, 1.329767, 27.955127], [4.217781, 1.325487, 36.115287], [4.287679, 1.399659, 44.286185], [1.535421, 4.417692, 28.511035], [1.586038, 4.465057, 36.686505], [1.58561, 4.470062, 44.82823], [4.4564, 4.229441, 27.941857], [4.470614, 4.216345, 36.112853], [4.40042, 4.286251, 44.318041], [5.373715, 5.62659, 22.092413], [5.440814, 5.718478, 30.256118], [5.442764, 5.767438, 38.447319], [5.507605, 5.976198, 46.634536], [3.273741, 2.843155, 30.252778], [3.270477, 2.861673, 38.440199], [3.199507, 3.003281, 46.628961], [5.793927, 0.068444, 24.096752], [5.801364, -0.003377, 32.304718], [5.793926, -0.020457, 40.492663], [2.895886, 2.931206, 24.096878], [2.901364, 2.896623, 32.304718], [2.906691, 2.888589, 40.491533], [2.895392, 2.870439, -0.019986], [5.817796, 0.034365, 28.217381], [5.80191, -0.004728, 36.400896], [5.783061, -0.057017, 44.592293], [2.899298, 2.920585, 28.217683], [2.90191, 2.895272, 36.400896], [2.905387, 2.874883, 44.570416], [2.979886, 5.982655, 26.208318], [2.93739, 5.739183, 34.365823], [2.916183, 5.650437, 42.545284], [5.742236, 3.110358, 26.167179], [5.759953, 2.841668, 34.361605], [5.777379, 2.689898, 42.549011], [2.854147, 0.081835, 21.954677], [2.872996, 0.101636, 30.252831], [2.866429, 0.051361, 38.435969], [2.832735, -0.198105, 46.605832], [0.035785, 3.033156, 30.254935], [0.043866, 2.948876, 38.440187], [0.060173, 2.609273, 46.609563]]}}, "run_times": ["r²SCAN relaxation of a strained layer in the DFT code, 4 runs (20 atoms): 53 to 62 s each on 16 vCPUs (AMD EPYC, Intel Xeon).", "r²SCAN bands and permittivity of a strained layer in the DFT code, 2 runs (20 atoms): 66 to 136 s each on 16 vCPUs (AMD EPYC).", "r²SCAN, HSE06, dielectric-dependent hybrid and spin–orbit levels of a strained layer in the DFT code, 2 runs (20 atoms): 147 to 667 s each on 16 vCPUs (AMD EPYC, Intel Xeon).", "r²SCAN relaxation of the superlattice (120 atoms): 486 s on 16 vCPUs (Intel Xeon)."]}